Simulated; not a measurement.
{"material": "amorphous SiO₂/largely crystalline HfO₂ with an oxide layer of Hg", "family": "dipole layers between amorphous silica and largely crystalline hafnia", "design": {"dopant": "Hg", "codopant": null, "share": 50}, "added_cations_1e14_per_cm2": {"Hg": 7.26}, "method": "Learned potentials made this structure. NEP89 quenched the two films, and PET-MAD relaxed them, and then, with every mass set to 25 u, melted the middle of the stack at 5000 K, held it at 3200 K for 4.5 ps, cooled it to 1400 K in 9 ps and then to 100 K, and relaxed it. r²SCAN at 500 eV (PAW, Γ point, dipole correction) then relaxed it for up to 12 steps, towards 0.12 eV/Å. Atoms tagged 0 stayed where the potentials put them, and those tagged 2 moved as one body. The undoped stacks' and crystalline oxides' values were calculated beforehand in the DFT code, with the same PAW files. A threshold shift is the vacuum step of a blank, which is the same stack with a layer of HfO₂, less this stack's.", "check_against_measurements": "This method missed its check: for six elements, differences between mean shifts were 0.32 V off, where 0.25 was allowed and predicting no change gives 0.44. That supports a large change's direction, and not its size. The other quantities are unchecked. No measured shift was compared for Hg.", "limits": "There is no silicon channel, gate metal or fixed charge, and the layer was put at the interface by hand. The potentials have no explicit long-range electrostatics. PET-MAD's energies favour large dipoles more than r²SCAN's do, so it probably exaggerates differences between layers. The slab's free faces can set its gap. The melt's height is fixed by an assumed volume for each oxide, which the added thickness mostly repeats.", "note": "This is one small glass. Its step scatters from glass to glass by 0.6 to 1.2 V, depending on the layer, so only the mean of many is a prediction. A state's shares are as the DFT code divides it among the atoms, and another division would give other shares.", "zero_of_the_shifts": "The blank only adds HfO₂ to HfO₂, which should shift nothing, yet its vacuum step lies 0.26 ± 0.05 V from that of the stack with no layer, for an unknown cause. So the zero of these shifts is unsure by about that much, and those from the blank were mostly more negative than the measured ones.", "r2SCAN": {"vacuum_step_hafnia_less_silica_eV": -1.194, "slab_gap_eV": 0.529, "highest_filled_state_shares": {"O": 0.81, "Si": 0.01, "Hf": 0.01, "Hg": 0.17}, "lowest_empty_state_shares": {"O": 0.71, "Si": 0.01, "Hf": 0.04, "Hg": 0.25}, "threshold_shift_V": -0.597, "largest_force_left_eV_per_angstrom": 0.785, "dopants": {"Hg": {"effective_coordination_number": 2.51, "oxygen_bond_angstrom": 2.097, "share_of_its_oxygens_on_Si": 0.35, "share_of_its_oxygens_on_Hf": 0.65}}, "Si_O_Si_bridges": 43, "oxygens_on_one_Si": 10, "O_O_bonds": 0}, "structure_from_the_learned_potentials": {"cell_angstrom": [10.5, 10.5, 29.0], "elements": "O O Si O Si O Si O O O O Si O Si O O Si O O O O O O Si O O O O Si O O O Si Si Si O O Si O O Si O Si O O Si Si O O Si O Si Si O Si Si O O O O O O O O O O O Si O O Si Si Hf O O Hf O Hf Hf O O O O O O Hf O Hf O O O O O Hf Hf O Hf Hf O O Hf Hf O O Hf Hf Hf O O Hf O Hf O O O O O O Hf Hf O O O Hf O Hf O O O O O O O O O O O O Hf O O O Hf Hf Hg O O Hg Hg Hg O O O Hg Hg O O Hg Hg O", "tags": "1110001100010010101011111100111101111010010011000101000010111001101101012222221122122222112122221221112112112121112222121212112111211111211211211111111111111111", "positions_angstrom": [[7.842, 2.825, 10.355], [3.842, 6.185, 9.567], [1.191, 6.348, 10.71], [10.055, 2.446, 8.976], [4.059, 4.326, 6.026], [10.076, 6.903, 7.818], [4.209, 7.457, 10.584], [9.527, 0.744, 12.714], [9.13, 8.247, 5.94], [6.52, 6.773, 7.781], [8.006, 0.011, 5.872], [2.458, 10.108, 11.483], [5.602, 4.932, 5.96], [1.937, 6.441, 5.718], [1.243, 7.641, 9.726], [5.473, 0.71, 6.609], [6.289, 5.805, 11.846], [7.048, 4.171, 8.013], [7.696, 6.59, 12.111], [9.766, 10.467, 7.724], [9.144, 0.308, 10.177], [5.488, 8.14, 9.779], [7.496, 9.54, 15.215], [3.631, 1.694, 9.455], [5.158, 1.272, 9.815], [10.186, 6.48, 11.334], [3.003, 5.303, 5.18], [2.064, 6.485, 7.344], [9.797, 10.184, 11.522], [1.311, 4.596, 14.014], [1.562, 5.063, 9.728], [5.019, 6.822, 11.871], [3.913, 1.186, 6.453], [8.793, 7.35, 11.188], [7.444, 4.23, 9.578], [2.825, 10.484, 13.046], [2.41, 6.67, 11.698], [9.46, 9.825, 6.234], [6.382, 5.147, 10.352], [7.665, 1.368, 8.066], [1.809, 9.397, 5.976], [8.129, 7.66, 9.729], [6.841, 5.403, 6.958], [6.835, 9.361, 7.985], [9.047, 8.794, 11.888], [9.469, 3.263, 10.287], [6.793, 7.977, 8.84], [0.389, 10.054, 5.45], [3.007, 0.001, 5.743], [2.294, 0.868, 14.348], [3.948, 2.685, 5.734], [3.104, 4.79, 9.08], [1.074, 7.456, 8.179], [0.328, 6.162, 5.413], [9.141, 1.09, 8.74], [9.542, 6.713, 6.291], [3.021, 8.924, 17.78], [3.537, 4.511, 7.507], [1.154, 1.862, 13.69], [6.44, 1.467, 14.557], [9.022, 4.759, 9.763], [3.166, 1.264, 7.898], [1.465, 8.93, 7.539], [10.225, 3.06, 11.693], [3.413, 8.875, 10.975], [2.218, 7.992, 5.214], [0.867, 9.816, 11.422], [6.17, 10.35, 14.679], [8.254, 5.712, 6.178], [3.455, 3.316, 9.701], [6.946, 0.243, 7.115], [10.184, 2.193, 13.106], [9.842, 8.715, 23.382], [2.838, 2.218, 21.814], [8.087, 4.622, 23.809], [8.091, 0.808, 22.294], [9.836, 2.22, 21.811], [4.589, 0.808, 22.297], [6.498, 2.178, 19.664], [5.919, 1.32, 17.918], [2.839, 7.466, 21.797], [1.09, 9.86, 23.814], [8.293, 3.036, 18.952], [8.093, 9.864, 23.815], [9.84, 4.938, 21.994], [6.341, 8.717, 23.386], [6.339, 10.192, 22.005], [1.092, 6.053, 22.277], [0.691, 3.348, 19.571], [1.075, 0.91, 20.209], [4.587, 9.863, 23.82], [2.811, 6.269, 18.12], [9.845, 7.466, 21.794], [2.841, 3.471, 23.395], [6.34, 3.474, 23.39], [8.088, 2.178, 23.766], [2.654, 2.125, 19.688], [9.838, 3.472, 23.393], [9.842, 10.192, 21.998], [4.551, 1.133, 20.088], [2.589, 3.936, 15.426], [4.571, 10.154, 18.284], [4.592, 2.176, 23.77], [8.08, 0.93, 20.237], [6.413, 7.656, 19.604], [1.09, 0.807, 22.293], [1.231, 4.978, 18.548], [3.045, 3.959, 19.15], [1.09, 7.417, 23.753], [9.896, 7.571, 19.548], [1.09, 4.616, 23.81], [4.58, 5.105, 18.334], [5.723, 3.904, 19.396], [6.232, 9.079, 18.073], [6.34, 4.939, 21.989], [8.093, 7.424, 23.748], [6.335, 2.219, 21.81], [2.842, 4.936, 21.996], [2.848, 7.692, 19.587], [8.091, 6.057, 22.275], [3.373, 2.013, 14.906], [4.592, 4.62, 23.811], [8.055, 6.308, 20.203], [2.84, 8.714, 23.385], [1.164, 6.3, 20.199], [9.804, 1.907, 19.643], [1.086, 2.173, 23.767], [1.664, 0.003, 15.554], [8.252, 8.67, 19.581], [2.826, 0.994, 18.045], [6.342, 7.469, 21.796], [10.219, 1.078, 17.781], [10.178, 8.811, 17.292], [4.546, 8.857, 19.863], [9.306, 2.949, 14.241], [4.302, 3.692, 16.76], [4.594, 7.423, 23.748], [6.194, 6.353, 18.016], [5.358, 2.071, 16.166], [2.84, 10.191, 22.001], [3.676, 5.609, 15.306], [10.007, 6.052, 18.185], [4.591, 6.055, 22.276], [1.295, 9.974, 17.524], [10.29, 5.875, 14.49], [1.088, 8.769, 19.443], [5.034, 10.45, 15.909], [8.683, 7.838, 14.854], [6.857, 4.169, 14.62], [8.204, 9.678, 17.483], [1.21, 4.008, 16.777], [7.13, 3.339, 16.4], [2.663, 0.896, 10.509], [5.573, 0.362, 11.562], [3.111, 6.349, 13.571], [6.028, 4.655, 12.898], [4.563, 6.322, 20.119], [9.584, 2.152, 16.132], [7.963, 5.004, 18.15], [5.787, 9.756, 13.217]]}, "structure_after_r2SCAN": {"cell_angstrom": [10.5, 10.5, 29.0], "elements": "O O Si O Si O Si O O O O Si O Si O O Si O O O O O O Si O O O O Si O O O Si Si Si O O Si O O Si O Si O O Si Si O O Si O Si Si O Si Si O O O O O O O O O O O Si O O Si Si Hf O O Hf O Hf Hf O O O O O O Hf O Hf O O O O O Hf Hf O Hf Hf O O Hf Hf O O Hf Hf Hf O O Hf O Hf O O O O O O Hf Hf O O O Hf O Hf O O O O O O O O O O O O Hf O O O Hf Hf Hg O O Hg Hg Hg O O O Hg Hg O O Hg Hg O", "tags": "1110001100010010101011111100111101111010010011000101000010111001101101012222221122122222112122221221112112112121112222121212112111211111211211211111111111111111", "positions_angstrom": [[7.833, 2.838, 10.373], [3.82, 6.157, 9.566], [1.172, 6.305, 10.72], [10.055, 2.446, 8.976], [4.059, 4.326, 6.026], [10.076, 6.903, 7.818], [4.232, 7.428, 10.526], [9.579, 0.671, 12.674], [9.13, 8.247, 5.94], [6.52, 6.773, 7.781], [8.006, 0.011, 5.872], [2.405, 10.002, 11.334], [5.602, 4.932, 5.96], [1.937, 6.441, 5.718], [1.245, 7.584, 9.727], [5.473, 0.71, 6.609], [6.246, 5.782, 11.815], [7.048, 4.171, 8.013], [7.653, 6.558, 12.078], [9.766, 10.467, 7.724], [9.053, 0.297, 10.164], [5.512, 8.133, 9.789], [7.428, 9.168, 15.148], [3.647, 1.669, 9.443], [5.171, 1.216, 9.77], [10.142, 6.43, 11.295], [3.003, 5.303, 5.18], [2.064, 6.485, 7.344], [9.767, 10.138, 11.449], [1.366, 4.264, 13.661], [1.569, 5.014, 9.751], [4.968, 6.787, 11.844], [3.913, 1.186, 6.453], [8.765, 7.311, 11.166], [7.439, 4.231, 9.571], [2.714, 10.209, 12.929], [2.282, 6.666, 11.8], [9.46, 9.825, 6.234], [6.362, 5.15, 10.318], [7.665, 1.368, 8.066], [1.809, 9.397, 5.976], [8.13, 7.655, 9.711], [6.841, 5.403, 6.958], [6.835, 9.361, 7.985], [9.036, 8.754, 11.873], [9.46, 3.261, 10.271], [6.793, 7.977, 8.84], [0.389, 10.054, 5.45], [3.007, 0.001, 5.743], [2.206, 0.526, 14.242], [3.948, 2.685, 5.734], [3.099, 4.753, 9.08], [1.074, 7.456, 8.179], [0.328, 6.162, 5.413], [9.141, 1.09, 8.74], [9.542, 6.713, 6.291], [2.744, 8.588, 17.613], [3.537, 4.511, 7.507], [1.154, 1.707, 13.727], [6.429, 1.104, 14.396], [9.019, 4.754, 9.741], [3.166, 1.264, 7.898], [1.465, 8.93, 7.539], [10.252, 3.004, 11.65], [3.365, 8.794, 10.82], [2.218, 7.992, 5.214], [0.813, 9.778, 11.201], [6.115, 10.003, 14.495], [8.254, 5.712, 6.178], [3.487, 3.288, 9.703], [6.946, 0.243, 7.115], [10.219, 2.129, 13.044], [9.59, 8.222, 23.12], [2.586, 1.725, 21.551], [7.835, 4.129, 23.547], [7.839, 0.315, 22.032], [9.584, 1.727, 21.548], [4.337, 0.315, 22.035], [6.286, 1.79, 19.441], [5.738, 0.87, 17.714], [2.586, 6.973, 21.535], [0.838, 9.367, 23.552], [8.072, 2.703, 18.872], [7.841, 9.371, 23.553], [9.588, 4.445, 21.732], [6.089, 8.224, 23.124], [6.087, 9.7, 21.742], [0.84, 5.56, 22.015], [0.485, 2.904, 19.305], [0.84, 0.413, 19.89], [4.335, 9.37, 23.557], [2.567, 5.876, 17.846], [9.593, 6.973, 21.532], [2.588, 2.978, 23.133], [6.087, 2.981, 23.128], [7.836, 1.685, 23.504], [2.392, 1.732, 19.453], [9.586, 2.979, 23.13], [9.589, 9.699, 21.736], [4.29, 0.681, 19.827], [2.479, 3.495, 15.109], [4.3, 9.818, 18.107], [4.339, 1.683, 23.508], [7.841, 0.438, 19.952], [6.064, 7.108, 19.361], [0.838, 0.314, 22.03], [1.044, 4.496, 18.231], [2.819, 3.562, 18.88], [0.838, 6.924, 23.49], [9.674, 6.917, 19.399], [0.838, 4.123, 23.548], [4.338, 4.667, 17.987], [5.471, 3.473, 19.062], [5.975, 8.634, 17.854], [6.088, 4.446, 21.727], [7.841, 6.931, 23.486], [6.083, 1.726, 21.548], [2.59, 4.443, 21.734], [2.576, 7.266, 19.293], [7.839, 5.564, 22.013], [3.371, 1.584, 14.751], [4.339, 4.127, 23.549], [7.803, 5.941, 19.913], [2.588, 8.222, 23.123], [0.921, 5.823, 19.921], [9.544, 1.476, 19.422], [0.834, 1.68, 23.505], [1.519, -0.358, 15.394], [8.093, 8.201, 18.993], [2.598, 0.626, 17.789], [6.09, 6.976, 21.534], [10.019, 0.756, 17.546], [9.761, 8.763, 16.614], [4.313, 8.417, 19.596], [9.294, 2.864, 14.153], [4.129, 3.228, 16.528], [4.342, 6.93, 23.486], [5.961, 5.929, 17.733], [5.253, 1.66, 15.957], [2.588, 9.698, 21.739], [3.616, 5.167, 15.193], [9.8, 5.603, 17.882], [4.338, 5.562, 22.013], [1.014, 9.694, 17.356], [10.38, 5.579, 14.1], [0.672, 8.245, 18.966], [4.94, 10.039, 15.649], [8.901, 7.588, 14.535], [6.705, 3.891, 14.476], [7.82, 8.92, 17.144], [1.093, 3.555, 16.464], [6.973, 2.964, 16.214], [2.689, 0.861, 10.498], [5.606, 0.154, 11.42], [3.084, 6.162, 13.576], [5.945, 4.611, 12.829], [4.337, 5.906, 19.814], [9.448, 1.835, 15.925], [7.777, 4.563, 17.728], [5.93, 9.426, 12.998]]}, "run_times": ["melt and quench of 2 cells with the learned potential PET-MAD, 64 runs (160 atoms): 2,447 to 7,797 s each on 4 vCPUs (AMD EPYC, Intel Xeon).", "r²SCAN relaxation, 121 runs (160 atoms): 114 to 1,939 s each on 16 vCPUs (AMD EPYC, Intel Xeon).", "HSE06 single point, 3 runs (160 atoms): 553 to 1,151 s each on 16 vCPUs (AMD EPYC, Intel Xeon)."]}